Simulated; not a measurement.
{"formula": "Ag2NiPdO4", "space_group": "P2/m", "property": "Bader charges", "method": {"name": "r²SCAN+U (U = 2.4 eV on Ni), with Bader's analysis of the density", "program": "our DFT code", "known_error": "In our tests on over 100 crystals, our DFT code's and VASP's mean charges of an element differed by 0.01 e in the median, and by about 0.3 e at most, in perchlorates, where our DFT code's match a calculation with all the electrons."}, "notes": ["Sites are numbered by element in the order of the structure's list, and are given only where an element's atoms differ by 0.05 e or more.", "A Bader charge is not an oxidation state: in a salt it's usually smaller, and in an alloy it also counts how the atoms share the space.", "Our own script averages the atoms' charges, and gives any maximum of the density on a bond between two like atoms of a non-metal or metalloid to those atoms.", "Electrons between the atoms, as in an electride, count as an atom's unless the density has a maximum there.", "The remaining notes are on the crystal's structure and ground state.", "r²SCAN+U can choose the wrong magnetic order, or give one to a crystal that really has none."], "caution": "The crystal's structure or ground state is in some doubt; see the notes after the results.", "values": {"mean_charges_e": {"Ag": 0.54, "Ni": 1.34, "Pd": 1.48, "O": -0.97}, "charges_of_unlike_sites_e": {"O1": -1.02, "O2": -0.92}, "mean_basin_volumes_Å3": {"Ag": 18.5, "Ni": 8.7, "Pd": 11.0, "O": 10.8}}, "structure": {"cell": {"a": 5.28, "b": 3.045, "c": 6.454, "beta": 106.17}, "sites": [["Ag", "1a", 0, 0, 0], ["Ag", "1e", 0.5, 0.5, 0], ["Ni", "1f", 0, 0.5, 0.5], ["Pd", "1g", 0.5, 0, 0.5], ["O", "2m", 0.1158, 0, 0.3347], ["O", "2n", 0.3975, 0.5, 0.664]], "relaxed_in": "r²SCAN+U (U = 2.4 eV on Ni)", "starting_structure": "a calculated one, made by putting other elements into a structure from the Materials Project or the Crystallography Open Database and relaxing it with the learned potential PET-OMat"}, "ground_state": {"method": "r²SCAN+U", "program": "our DFT code", "energy_above_hull_meV_per_atom": 0, "magnetic_order": "antiferromagnetic"}, "notes_on_the_results": {"notes": ["The remaining notes are on the crystal's structure and ground state.", "The crystal comes out as a metal with its U, which suits insulators: a U favours moments, and an order of charges or orbitals that would open a gap can be missed."]}, "run_times": {"this_property": ["Our DFT code, r²SCAN+U single point with Bader charges (16 atoms, 440 k-points, spin-polarised): 48 s on 16 vCPUs (AMD EPYC)."]}}